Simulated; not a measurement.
{"material": "amorphous Ti₅₁Zr₄₉ oxide", "family": "optical oxide films and glasses", "design": {"base": "Ti", "second": "Zr", "second_percent": 49, "third": null, "third_percent": 0, "fourth": null, "fourth_percent": 0}, "nominal_atomic_percent": {"O": 66.67, "Ti": 17.0, "Zr": 16.33}, "method": "One cell of this glass, which learned potentials quenched from the melt and DFT then relaxed. One cell's values scatter about the glass's. Springs kept the hot anions from pairing. So fast a quench leaves more disorder than a real glass has, and the composition may really crystallise or unmix. VASP then calculated the cells in r²SCAN+rVV10 at one k-point, without spin. A cell counts as relaxed if no force is over 0.15 eV/Å. A learned potential proposes how the ions follow a strain or a field, and directions in which it slides are pinned. That can leave one cell's modulus a fifth too high. The moduli are Voigt's averages, an upper bound. Neighbours are counted within 1.32 times the cation's usual distance to its three nearest anions, and their means are over the cations. The mean bond length averages each kind of bond's median. The formation energy is from the elements' crystals and molecules, whose runs had their own cutoff and k-meshes, with no correction. The electrons' responses are plain r²SCAN's. The spectrum is of independent electrons on a finer mesh, with the empty bands raised by HSE06's shift. Tauc's line is fitted where α is 30,000 to 200,000 per cm, and no gap is given where it ends well below the cells' lowest transitions. The index is at 633 nm, from ε∞ in a finite field, with that spectrum's dispersion.", "check_against_measurements": {"summary": "Against measurements on dense films and bulk glasses of oxides and oxynitrides, this method's mean error, and its root-mean-square error in a change, were: density 1% low and 5% (45 cases); Young's modulus 18% low and 21% (29 cases); index 1% high and 3% (34 cases); dielectric constant κ 3% low and 37% (76 cases); Tauc gap 13% low and 23% (31 cases, and 1 with no value). Over amorphous materials of all sorts, they were 1% high and 2% for 50 bond lengths, and 1% high and 13% for 53 coordination numbers. No formation energy or thermal conductivity was compared.", "properties": {"density": {"bar": "met", "least_change_taken_as_resolved": "12%"}, "Young's modulus": {"bar": "missed, with an error in a change of 21% (23% among films), against a bar of 11% and 64% for predicting no change", "least_change_taken_as_resolved": "26%"}, "refractive index": {"bar": "missed, with an error in a change of 4.1% among films, against a bar of 3.5% and 19% for predicting no change", "least_change_taken_as_resolved": "7%"}, "dielectric constant κ": {"bar": "missed, with an error in a change of 37% (45% among films), against a bar of 15% and 90% for predicting no change", "least_change_taken_as_resolved": "57%"}, "Tauc gap": {"bar": "missed, with an error in a change of 23%, against a bar of 9% and 39% for predicting no change", "least_change_taken_as_resolved": "26%"}, "mean bond length": {"bar": "missed, with an error in a change of 2.7% among films, against a bar of 2% and 22% for predicting no change", "least_change_taken_as_resolved": "4%"}, "mean coordination number": {"bar": "missed, with an error in a change of 13% (15% among films), against a bar of 10% and 69% for predicting no change", "least_change_taken_as_resolved": "17%"}}}, "known_limit": "In the comparison with measurements, five of nine films with much La or Zr had a calculated κ of 1.6 to 1.8 times the measured one, though two of LaLuO₃ had a third too little. So a rise in κ that comes from adding either may not be real.", "atoms_in_the_cell": {"O": 66, "Ti": 17, "Zr": 16}, "density_g_per_cm3": 4.916, "youngs_modulus_gpa": 152.743, "mean_coordination": 6.455, "mean_bond_length_angstrom": 2.049, "formation_energy_ev_per_atom": -3.47, "bulk_modulus_gpa": 151.696, "shear_modulus_gpa": 57.328, "failures": [], "structure_from_the_learned_potential": {"cubic_cell_side_angstrom": 10.408, "positions_angstrom": {"O": [[3.908, 8.7, 6.664], [2.123, 5.756, 6.208], [1.244, 9.673, 8.132], [2.05, 0.798, 2.548], [4.737, 9.205, 4.301], [5.478, 5.396, 4.046], [0.539, 1.768, 4.449], [2.306, 7.257, 8.065], [8.52, 1.966, 9.86], [7.267, 6.463, 7.908], [5.229, 1.188, 6.599], [0.872, 2.137, 7.322], [2.055, 3.29, 1.77], [6.104, 8.801, 7.857], [3.693, 10.27, 8.846], [10.397, 4.503, 5.545], [9.764, 7.228, 8.841], [4.335, 3.917, 9.306], [8.03, 5.49, 5.46], [4.603, 10.252, 1.999], [7.743, 9.285, 6.082], [6.452, 4.046, 7.931], [6.915, 7.782, 3.176], [9.307, 7.466, 6.55], [4.269, 4.59, 1.492], [7.117, 6.654, 0.345], [8.596, 2.854, 4.595], [1.892, 3.79, 9.859], [2.734, 3.638, 4.464], [9.6, 0.687, 6.041], [9.92, 6.295, 1.232], [1.921, 8.437, 2.389], [6.137, 7.382, 5.508], [8.699, 4.869, 9.358], [9.434, 9.143, 3.839], [3.022, 1.296, 0.132], [7.162, 2.368, 2.253], [0.459, 9.146, 0.203], [3.37, 3.186, 7.141], [5.371, 3.53, 5.854], [4.657, 7.492, 2.053], [7.85, 4.911, 2.609], [9.947, 3.788, 0.714], [5.383, 9.038, 10.229], [8.479, 9.6, 8.973], [0.485, 1.2, 9.952], [6.735, 4.102, 0.443], [5.049, 2.172, 1.078], [8.975, 3.334, 7.436], [5.807, 1.576, 9.232], [6.963, 0.288, 0.956], [1.58, 8.966, 5.235], [2.907, 0.828, 5.244], [6.879, 0.319, 4.095], [2.034, 5.951, 2.337], [8.674, 8.795, 1.361], [0.603, 4.84, 8.145], [4.929, 2.328, 3.645], [0.231, 4.154, 3.076], [1.676, 6.262, 10.336], [9.711, 1.056, 2.215], [4.308, 6.579, 10.034], [4.624, 6.017, 7.605], [3.279, 7.012, 4.476], [2.77, 8.586, 10.341], [9.92, 6.602, 3.866]], "Ti": [[0.933, 7.728, 9.341], [6.939, 2.212, 0.267], [5.15, 2.735, 7.736], [7.959, 8.381, 7.781], [8.499, 5.265, 0.697], [3.85, 2.5, 5.273], [1.049, 4.796, 1.114], [2.556, 7.644, 6.097], [9.025, 4.565, 3.999], [5.873, 1.024, 2.717], [3.103, 7.117, 1.109], [3.477, 3.176, 0.521], [5.123, 7.257, 3.892], [9.956, 2.742, 6.078], [0.83, 2.076, 2.688], [4.743, 0.412, 10.378], [1.904, 10.365, 9.778]], "Zr": [[2.679, 4.963, 8.16], [8.878, 0.705, 4.113], [1.181, 0.329, 6.377], [4.227, 8.235, 8.688], [9.189, 0.072, 0.207], [6.059, 5.384, 6.212], [8.281, 7.655, 4.815], [2.938, 9.758, 3.535], [1.661, 5.249, 4.29], [10.265, 3.083, 9.148], [5.719, 9.732, 6.033], [5.837, 4.015, 2.541], [6.654, 8.424, 1.278], [5.948, 5.449, 9.377], [9.249, 5.584, 7.433], [10.334, 7.982, 2.337]]}}, "structure_relaxed_by_dft": {"cubic_cell_side_angstrom": 10.399, "positions_angstrom": {"O": [[3.892, 8.709, 6.636], [2.166, 5.743, 6.205], [1.237, 9.659, 8.113], [2.053, 0.766, 2.553], [4.769, 9.223, 4.266], [5.462, 5.403, 4.038], [0.545, 1.736, 4.456], [2.302, 7.252, 8.058], [8.514, 1.974, 9.859], [7.266, 6.459, 7.882], [5.205, 1.194, 6.595], [0.858, 2.126, 7.319], [2.056, 3.27, 1.766], [6.101, 8.798, 7.844], [3.683, 10.264, 8.83], [10.379, 4.51, 5.557], [9.741, 7.226, 8.838], [4.342, 3.91, 9.295], [8.017, 5.491, 5.436], [4.591, 10.249, 1.975], [7.756, 9.272, 6.086], [6.453, 4.047, 7.908], [6.92, 7.76, 3.166], [9.327, 7.454, 6.54], [4.274, 4.589, 1.477], [7.108, 6.634, 0.344], [8.592, 2.858, 4.591], [1.9, 3.804, 9.868], [2.697, 3.623, 4.464], [9.562, 0.708, 6.031], [9.901, 6.281, 1.238], [1.915, 8.411, 2.373], [6.13, 7.399, 5.501], [8.666, 4.867, 9.343], [9.414, 9.141, 3.822], [3.019, 1.298, 0.133], [7.145, 2.334, 2.286], [0.461, 9.145, 0.196], [3.35, 3.181, 7.141], [5.335, 3.549, 5.852], [4.654, 7.494, 2.042], [7.839, 4.893, 2.616], [9.937, 3.793, 0.716], [5.384, 9.032, 10.212], [8.46, 9.602, 8.972], [0.494, 1.201, 9.928], [6.744, 4.074, 0.456], [5.046, 2.174, 1.102], [8.96, 3.334, 7.438], [5.796, 1.573, 9.244], [6.96, 0.283, 0.972], [1.556, 8.957, 5.215], [2.9, 0.809, 5.235], [6.867, 0.346, 4.142], [2.053, 5.922, 2.334], [8.67, 8.788, 1.342], [0.612, 4.84, 8.147], [4.911, 2.335, 3.664], [0.24, 4.14, 3.08], [1.667, 6.264, 10.325], [9.713, 1.075, 2.197], [4.287, 6.553, 10.007], [4.632, 6.036, 7.602], [3.268, 7.064, 4.458], [2.776, 8.572, 10.322], [9.928, 6.592, 3.866]], "Ti": [[0.926, 7.733, 9.33], [6.931, 2.181, 0.285], [5.139, 2.74, 7.72], [7.963, 8.37, 7.778], [8.492, 5.232, 0.698], [3.824, 2.499, 5.282], [1.05, 4.788, 1.118], [2.546, 7.643, 6.093], [9.024, 4.564, 3.996], [5.843, 1.008, 2.747], [3.105, 7.097, 1.101], [3.476, 3.168, 0.516], [5.138, 7.257, 3.881], [9.934, 2.733, 6.092], [0.859, 2.062, 2.697], [4.734, 0.407, 10.377], [1.912, 10.349, 9.753]], "Zr": [[2.682, 4.993, 8.177], [8.864, 0.728, 4.09], [1.163, 0.324, 6.342], [4.236, 8.222, 8.665], [9.187, 0.087, 0.205], [6.058, 5.395, 6.206], [8.29, 7.654, 4.81], [2.937, 9.71, 3.545], [1.652, 5.263, 4.3], [10.253, 3.073, 9.138], [5.729, 9.734, 6.015], [5.828, 3.999, 2.55], [6.661, 8.407, 1.259], [5.952, 5.425, 9.376], [9.247, 5.577, 7.421], [10.321, 7.979, 2.325]]}}, "run_times": ["melt and quench on the learned potential PET-MAD-S 1.6 (with VASP's single points, to correct its pressure), 4 runs (99 atoms): 5,512 to 8,112 s each on 4 vCPUs (Intel Xeon).", "r²SCAN+rVV10 relaxation in VASP, 6 runs (99 to 102 atoms): 476 to 4,487 s each on 16 vCPUs (AMD EPYC, Intel Xeon).", "r²SCAN response to a field in VASP, 4 runs (99 to 102 atoms): 1,223 to 3,335 s each on 16 vCPUs (AMD EPYC, Intel Xeon).", "r²SCAN+rVV10 force constants in VASP, 4 runs (99 to 102 atoms): 493 to 1,671 s each on 16 vCPUs (AMD EPYC, Intel Xeon).", "r²SCAN+rVV10 elastic constants in VASP, 6 runs (99 to 102 atoms): 979 to 3,210 s each on 16 vCPUs (AMD EPYC, Intel Xeon).", "HSE06 levels in VASP, 4 runs (99 to 102 atoms): 225 to 377 s each on 16 vCPUs (AMD EPYC, Intel Xeon).", "r²SCAN optical spectrum in VASP, 4 runs (99 to 102 atoms): 587 to 719 s each on 16 vCPUs (AMD EPYC, Intel Xeon).", "melt and quench on the learned potential PET-MAD-S 1.6, 2 runs (102 atoms): 3,534 to 3,913 s each on 4 vCPUs (Intel Xeon)."]}